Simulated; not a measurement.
{"formula": "Fe3Ti(PO4)6", "space_group": "R3", "property": "electric field gradients and quadrupole couplings", "method": {"name": "r²SCAN+U (U = 2.5 eV on Fe and 1.4 eV on Ti)", "program": "dft", "known_error": "In our tests on 74 crystals, none a known magnet or with a U, 83 quadrupole couplings lay typically 10% from the measured ones, but small ones can be far off, and in four salts with nearly degenerate d orbitals Fe's Mössbauer splittings were mostly 1.6 to 3 times too large."}, "notes": ["The gradients are for atoms at rest. Vzz is the tensor's principal value of largest size. A coupling is the size of eQVzz/h, for the isotope's tabulated quadrupole moment Q (Stone, IAEA, INDC(NDS)-0833, 2021). A site's number counts its element's sites in the structure's order.", "The gradients are those of the magnetic state, whose order, uneven filling of the orbitals or slight distortion can give a site a gradient or an asymmetry that the structure's symmetry forbids. Where it makes a site's atoms differ, the largest is given. An NQR line leaves out the hyperfine field of that order, which would split it.", "The remaining notes are on the crystal's structure and ground state.", "r²SCAN+U can choose the wrong magnetic order, or give one to a crystal that really has none."], "caution": "Some of these results are doubtful; see the notes after them.", "structure": {"cell": {"a": 8.592, "c": 22.064}, "sites": [["Fe", "3a", 0, 0, 0], ["Fe", "3a", 0, 0, 0.2204], ["Fe", "3a", 0, 0, 0.5044], ["Ti", "3a", 0, 0, 0.7212], ["P", "9b", 0.0495, 0.3791, 0.2802], ["P", "9b", 0.049, 0.6696, 0.7796], ["O", "9b", -0.0024, 0.8147, 0.7713], ["O", "9b", 0.007, 0.821, 0.0566], ["O", "9b", 0.0406, 0.2062, 0.5578], ["O", "9b", 0.0782, 0.2191, 0.2697], ["O", "9b", 0.1348, 0.4819, 0.6188], ["O", "9b", 0.1786, 0.7282, 0.1238], ["O", "9b", 0.1527, 0.4802, 0.3369], ["O", "9b", 0.181, 0.7233, 0.8326]], "relaxed_in": "r²SCAN+U (U = 2.5 eV on Fe and 1.4 eV on Ti)", "starting_structure": "a calculated one from the Alexandria database"}, "values": {"sites": {"Fe1": {"Vzz_1e21_V_per_m2": 0.64, "asymmetry": 0.0}, "Fe2": {"Vzz_1e21_V_per_m2": 0.15, "asymmetry": 0.0}, "Fe3": {"Vzz_1e21_V_per_m2": 1.18, "asymmetry": 0.0}, "Ti": {"Vzz_1e21_V_per_m2": 0.32, "asymmetry": 0.0, "Vzz_axis": "along c", "isotope": "49Ti", "quadrupole_coupling_size_MHz": 1.92, "highest_NQR_line_MHz": 0.412}, "P1": {"Vzz_1e21_V_per_m2": 1.29, "asymmetry": 0.96}, "P2": {"Vzz_1e21_V_per_m2": 1.18, "asymmetry": 0.75}, "O1": {"Vzz_1e21_V_per_m2": 8.09, "asymmetry": 0.31, "isotope": "17O", "quadrupole_coupling_size_MHz": 5.01, "highest_NQR_line_MHz": 1.48}, "O2": {"Vzz_1e21_V_per_m2": -9.07, "asymmetry": 0.39, "isotope": "17O", "quadrupole_coupling_size_MHz": 5.62, "highest_NQR_line_MHz": 1.64}, "O3": {"Vzz_1e21_V_per_m2": -8.0, "asymmetry": 0.39, "isotope": "17O", "quadrupole_coupling_size_MHz": 4.95, "highest_NQR_line_MHz": 1.44}, "O4": {"Vzz_1e21_V_per_m2": -8.15, "asymmetry": 0.64, "isotope": "17O", "quadrupole_coupling_size_MHz": 5.04, "highest_NQR_line_MHz": 1.42}, "O5": {"Vzz_1e21_V_per_m2": 8.03, "asymmetry": 0.46, "isotope": "17O", "quadrupole_coupling_size_MHz": 4.97, "highest_NQR_line_MHz": 1.44}, "O6": {"Vzz_1e21_V_per_m2": 7.72, "asymmetry": 0.68, "isotope": "17O", "quadrupole_coupling_size_MHz": 4.78, "highest_NQR_line_MHz": 1.33}, "O7": {"Vzz_1e21_V_per_m2": 8.72, "asymmetry": 0.42, "isotope": "17O", "quadrupole_coupling_size_MHz": 5.4, "highest_NQR_line_MHz": 1.57}, "O8": {"Vzz_1e21_V_per_m2": -6.0, "asymmetry": 0.95, "isotope": "17O", "quadrupole_coupling_size_MHz": 3.72, "highest_NQR_line_MHz": 0.991}}}, "ground_state": {"method": "r²SCAN+U", "program": "dft", "energy_above_hull_meV_per_atom": 157, "magnetic_order": "ferromagnetic", "kind_of_order_is_decided_in_this_method": false}, "notes_on_the_results": {"notes": ["At Fe1, Fe2, Fe3, P1, P2, O1, O2, O3, O4, O5, O6, O7 and O8, a coarser mesh of k-points may change the gradient by up to a quarter, or by 0.04 × 10²¹ V/m² where it is small.", "Where the asymmetry is near 1, Vzz's sign and axis say little.", "The remaining notes are on the crystal's structure and ground state.", "The magnetic order is undecided, since the lowest states are too close to rank with confidence.", "The gap depends on the order: in r²SCAN+U and on the same k-points, another state, with opposed spins and no net moment, has a gap of 0.20 eV.", "The Fe ions lie on a symmetry axis and, by a rough count from the net moment, may have their d level partly filled. Uniform strains that split it led to no clearly lower state, but no run started from a Jahn–Teller distortion that alternates from ion to ion. So r²SCAN+U could have missed a gap that needs such a distortion, or an order of the orbitals or charges.", "The electrons with a U may settle in several states, and this is the lowest that a search found in this cell.", "The crystal comes out as a metal with its U, which suits insulators: a U favours moments, and an order of charges or orbitals that would open a gap can be missed."]}, "run_times": {"this_property": ["r²SCAN+U single point with electric field gradients, 2 runs (34 atoms, spin-polarised): 82 s (5×5×5 k-mesh) and 2.0 min (6×6×6 k-mesh) on 16 vCPUs (AMD EPYC)."]}}